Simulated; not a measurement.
{"formula": "NpSi", "space_group": "Pnma", "property": "plasma frequency and Fermi velocity", "method": {"name": "r²SCAN", "program": "The DFT code and BoltzTraP2 26.3.1", "known_error": "In our tests on 28 metals, its plasma frequencies missed the measured ones by 13% in the median and were mostly too high, most of all in the magnets Fe and FeSn, at 1.7 and 2.6 times the measured."}, "notes": ["BoltzTraP2 interpolated the bands from 822 irreducible k-points. The sums over the Fermi surface are at 300 K, without spin–orbit coupling. The plasma frequency is Drude's, unscreened. All electrons are taken to have one mean free path λ, which isn't calculated. Correlations that make electrons heavier are left out.", "In reality an actinide's 5f bands are much changed by spin–orbit coupling and by correlation, which are left out, so these figures are only a rough guide wherever those bands reach the Fermi level.", "These are the figures of the magnetic order that is given, and can change much with that order.", "The remaining notes are on the crystal's structure and ground state.", "A partly filled 5f shell has several states in r²SCAN, and a calculation can end in one that is up to 0.1 eV per atom above the lowest, with another gap and another ranking of the magnetic orders. In our tests, r²SCAN's volumes for metals with moments on uranium, plutonium or americium ran from 6% too small to 15% too large.", "The ground state's moments on neptunium are the spins alone, without the orbital moments that spin–orbit coupling brings. The real moments on neptunium, and their order, may be quite different, and in many such metals they vanish.", "DFT can miss strong correlation in the 5f bands of neptunium, so the real states at the Fermi level may be quite different.", "r²SCAN can give a metal moments that are too large, or that the real one lacks, and can choose the wrong order."], "caution": "The crystal's structure or ground state is in some doubt; see the notes after the results.", "values": {"plasma_frequency_eV": 2.72, "rms_fermi_velocity_1e5_m_per_s": 3.26, "resistivity_times_mean_free_path_1e-16_ohm_m2": 22.9, "lowest_plasma_frequency_eV": 2.43, "highest_plasma_frequency_eV": 3.15, "resistivity_times_mean_free_path_along_best_axis_1e-16_ohm_m2": 18.0, "resistivity_times_mean_free_path_along_worst_axis_1e-16_ohm_m2": 28.1, "spin_polarisation_of_current_percent": -15}, "structure": {"cell": {"a": 8.048, "b": 3.882, "c": 5.787}, "sites": [["Np", "4c", 0.1772, 0.25, 0.1073], ["Si", "4c", 0.0334, 0.25, 0.6189]], "relaxed_in": "r²SCAN", "starting_structure": "a measured one from the Crystallography Open Database"}, "ground_state": {"method": "r²SCAN", "program": "dft", "energy_above_hull_meV_per_atom": 0, "magnetic_order": "ferromagnetic", "kind_of_order_is_decided_in_this_method": false}, "notes_on_the_results": {"notes": ["The plasma frequency is 3.15 eV along b, 2.52 along a and 2.43 along c, with a root mean square of 2.72.", "The resistivity times λ is 18.0 × 10⁻¹⁶ Ω m² along b, 25.2 along a and 28.1 along c, with a harmonic mean of 22.9.", "The mean plasma frequency is 1.77 eV for the majority spin and 2.06 eV for the minority spin, which add in squares. In these sums the two spins have 0.31 and 0.29 states per eV and atom, with root-mean-square velocities of 2.95 and 3.56 × 10⁵ m/s. With one relaxation time, the current's spin polarisation is 15%, in favour of the minority spin.", "The remaining notes are on the crystal's structure and ground state.", "Its volume ends 7% larger than in the measured structure from which it began, which is beyond the usual error.", "The magnetic order is undecided, since an order that lay near or below parallel spins in rougher runs has no final run on this structure."]}, "run_times": {"this_property": ["r²SCAN single point with band energies, 6 runs (8 atoms, 490 k-points, spin-polarised): from 2.2 min (bands at 328 k-points) to 2.7 min (bands at 320 k-points) on 16 vCPUs (AMD EPYC), summing to 14 min.", "BoltzTraP2, band interpolation and Boltzmann transport, 3 runs (8 atoms, 13 bands): from 5 s (124 irreducible k-points) to 6 s (328 irreducible k-points) on 4 vCPUs, summing to 16 s.", "Together these used 3.9 vCPU-hours."]}}